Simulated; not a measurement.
{"formula": "TaW4Si10", "space_group": "I4/mmm", "property": "relaxed structure and formation energy", "method": {"name": "r²SCAN", "program": "our DFT code", "known_error": "On alloys and other crystals with few anions or none in our tests, it missed measured formation enthalpies by 0.05 eV per atom and volumes by 1.5% on average. Its competing phases and elements may have used any of our builds. Put on one zero, their energies agreed within 0.13 meV per atom in nine of ten, but about one magnetic run in fifty ended in another state."}, "notes": ["A learned potential took the relaxation's first steps, and DFT finished it. No distortion of lower symmetry was looked for, except any that an order of spins or orbitals brings, so the crystal may be unstable against one.", "The values with spin–orbit coupling rest on a further run, with no atom moved. All the others leave it out. In our tests on six compounds, our DFT code and VASP differed by 0.01 eV per atom on average in the coupling's effect on the formation energy.", "The hull is built from a list of measured and predicted phases of these elements, in the same method. Most of those were relaxed by a learned potential and then loosely by DFT, which in a few left the potential's cell as it was.", "In our tests the cohesive energies of 22 transition metals missed by 0.4 eV per atom on average, and a compound carries its elements' errors in proportion.", "The states at the Fermi level are averaged over about 0.1 eV.", "A label such as W1 counts that element's sites, in the structure's order.", "The formation energy is relative to bcc Ta, bcc W and diamond Si.", "Our list of phases has no other structure of this formula, so none was compared.", "The relaxed crystal is itself among the listed phases, one from the Materials Project."], "values": {"formation_energy_eV_per_atom": -0.326, "energy_above_hull_meV_per_atom": 16, "cohesive_energy_eV_per_atom": 6.09, "band_gap_eV": 0.0, "states_at_fermi_level_per_eV_per_atom": 0.14, "unenhanced_sommerfeld_coefficient_mJ_per_K2_per_mol_of_atoms": 0.33, "density_g_per_cm3": 9.74, "volume_Å3_per_atom": 13.61, "magnetic_order": "none", "formation_energy_with_spin_orbit_eV_per_atom": -0.307, "band_gap_with_spin_orbit_eV": 0.0, "states_at_fermi_level_with_spin_orbit_per_eV_per_atom": 0.14, "dimensions_of_bonding": 3, "is_polar": false, "nearest_neighbours_Å": {"Si–Si": 2.58, "W–Si": 2.6, "Ta–Si": 2.65}, "neighbours": {"Ta": "10 Si (8 at 2.65 and 2 at 2.69 Å) and 4 Ta at 3.22 Å", "W1 and W2": "10 Si at 2.60 to 2.64 Å and 4 W at 3.22 Å", "Si1": "5 Si (1 at 2.59 and 4 at 2.63 Å), 4 W at 2.63 Å and 1 Ta at 2.69 Å", "Si2, Si3 and Si4": "5 Si at 2.58 to 2.63 Å and 5 W at 2.60 to 2.62 Å", "Si5": "5 Si (4 at 2.63 and 1 at 2.73 Å), 1 W at 2.64 Å and 4 Ta at 2.65 Å"}, "lowest_mixture_of_other_formulas": [{"formula": "WSi2", "space_group": "I4/mmm", "share_of_atoms": 0.8, "formation_energy_eV_per_atom": -0.312, "structure_is_from": "the Materials Project"}, {"formula": "TaSi2", "space_group": "P6_422", "share_of_atoms": 0.2, "formation_energy_eV_per_atom": -0.46, "structure_is_from": "the Materials Project"}], "energy_above_that_mixture_meV_per_atom": 16}, "structure": {"cell": {"a": 3.219, "c": 39.403}, "sites": [["Ta", "2a", 0, 0, 0], ["W", "4e", 0, 0, 0.2005], ["W", "4e", 0, 0, 0.3984], ["Si", "4e", 0, 0, 0.0682], ["Si", "4e", 0, 0, 0.134], ["Si", "4e", 0, 0, 0.2668], ["Si", "4e", 0, 0, 0.3323], ["Si", "4e", 0, 0, 0.4654]], "relaxed_in": "r²SCAN", "before_relaxation": {"source": "a calculated one from the Materials Project", "space_group": "I4/mmm", "cell": {"a": 3.241, "c": 39.748}, "sites": [["Ta", "2a", 0, 0, 0], ["W", "4e", 0, 0, 0.2002], ["W", "4e", 0, 0, 0.3989], ["Si", "4e", 0, 0, 0.0676], ["Si", "4e", 0, 0, 0.1334], ["Si", "4e", 0, 0, 0.2669], ["Si", "4e", 0, 0, 0.3328], ["Si", "4e", 0, 0, 0.4656]]}}, "notes_on_the_results": {"notes": ["No lower state came from starting with parallel spins."]}, "run_times": {"relaxation_and_ground_state": ["The learned potential PET-MAD, first guess at the structure, which DFT may not use (15 atoms): 14 s on 4 vCPUs (AMD EPYC).", "Our DFT code, r²SCAN single point, 5 runs (15 atoms): from 10 s (169 k-points, light settings) to 18 s (484 k-points) on 4 vCPUs (AMD EPYC), summing to 67 s.", "Our DFT code, r²SCAN relaxation (15 atoms, 225 k-points, 5 steps): 8 s on 16 vCPUs (AMD EPYC).", "Our DFT code, r²SCAN single point with band energies (15 atoms, 225 k-points, bands at 126 k-points): 10 s on 16 vCPUs (AMD EPYC).", "Our DFT code, r²SCAN single point with density of states (15 atoms, 81 k-points, 648-point k-mesh for the density of states): 16 s on 4 vCPUs (AMD EPYC).", "Our DFT code, r²SCAN+SOC single point with density of states (15 atoms, 81 k-points, 648-point k-mesh for the density of states): 21 s on 16 vCPUs (AMD EPYC).", "Together these used 17 vCPU-minutes."]}}